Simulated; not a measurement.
{"formula": "YSc2HfS6", "space_group": "R3", "property": "Bader charges", "method": {"name": "r²SCAN, with Bader's analysis of the density", "program": "our DFT code", "known_error": "In our tests on over 100 crystals, our DFT code's and VASP's mean charges of an element differed by 0.01 e in the median, and by about 0.3 e at most, in perchlorates, where our DFT code's match a calculation with all the electrons."}, "notes": ["A Bader charge is not an oxidation state: in a salt it's usually smaller, and in an alloy it also counts how the atoms share the space.", "Our own script averages the atoms' charges, and gives any maximum of the density on a bond between two like atoms of a non-metal or metalloid to those atoms.", "Electrons between the atoms, as in an electride, count as an atom's unless the density has a maximum there.", "The values leave out spin–orbit coupling."], "caution": "The crystal's structure or ground state is in some doubt; see the notes after the results.", "values": {"mean_charges_e": {"Y": 2.01, "Sc": 1.83, "Hf": 2.2, "S": -1.31}, "mean_basin_volumes_Å3": {"Y": 14.6, "Sc": 10.5, "Hf": 12.9, "S": 28.7}}, "structure": {"cell": {"a": 6.532, "c": 17.925}, "sites": [["Y", "3a", 0, 0, 0], ["Sc", "3a", 0, 0, 0.1922], ["Sc", "3a", 0, 0, 0.6942], ["Hf", "3a", 0, 0, 0.5064], ["S", "9b", 0.0032, 0.3204, 0.1017], ["S", "9b", 0.0414, 0.687, 0.2651]], "relaxed_in": "r²SCAN", "starting_structure": "a calculated one from the Alexandria database"}, "ground_state": {"method": "r²SCAN", "program": "our DFT code", "energy_above_hull_meV_per_atom": 83, "magnetic_order": "ferromagnetic", "kind_of_order_is_decided_in_this_method": false}, "notes_on_the_results": {"notes": ["The remaining notes are on the crystal's structure and ground state.", "The magnetic order is undecided, since the lowest states are too close to rank with confidence. DFT often gives a metal weak moments that the real one lacks, so this one's may not be real."]}, "run_times": {"this_property": ["Our DFT code, r²SCAN single point with Bader charges (10 atoms, 432 k-points, spin-polarised): 67 s on 16 vCPUs (Intel Xeon)."]}}